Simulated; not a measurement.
{"formula": "Cd(OH)Cl", "space_group": "P6_3mc", "property": "surface energy and band edges", "of": {"face": "(1 0 -1 1)", "terminations": ["Cl (out of HCl), with O at 1.25 Å beneath it as cut", "H (out of HCl), with O at 0.29 Å beneath it as cut"]}, "method": {"name": "r²SCAN+rVV10 on a slab", "program": "dft"}, "notes": ["The cut shares one plane's atoms unevenly between the two sides, and a face that ends in a whole plane can have very different values.", "The slab's two sides differ, so its energy and stress are their means, and any pair of numbers is in the order of the terminations.", "The slab is bare and stoichiometric. A learned potential (PET-OMat) chose its cut.", "The remaining notes are on the crystal's structure and ground state.", "The gap in r²SCAN+rVV10 is typically 20 to 30% too narrow, by our tests."], "caution": "Some of these results are doubtful; see the notes after them.", "values": {"mean_surface_energy_J_per_m2": null, "ionisation_energy_eV": null, "electron_affinity_eV": null}, "structure": {"cell": {"a": 3.674, "c": 10.079}, "sites": [["Cd", "2b", "1/3", "2/3", 0], ["O", "2a", 0, 0, 0.0773], ["H", "2a", 0, 0, 0.1735], ["Cl", "2b", "1/3", "2/3", 0.3311]], "relaxed_in": "r²SCAN+rVV10", "starting_structure": "a measured one from the Crystallography Open Database", "slab": {"atoms": 48, "thickness_A": 18.2, "surface_cell": {"a": 3.67, "b": 10.73, "gamma": 80.1}}}, "ground_state": {"method": "r²SCAN+rVV10", "program": "dft", "energy_above_hull_meV_per_atom": 0, "magnetic_order": "none"}, "notes_on_the_results": {"notes": ["As cut, the slab has an electric field inside, from a polar cut or from charge that passes between its sides, and it wasn't relaxed. Another termination of this face needn't have one. Such a field tilts a slab's levels, and makes its energy depend on its thickness. So its figures are unreliable, and none is given as a value.", "The cut breaks 5.2 Cd–Cl (2.72 Å) and 5.2 Cd–O (2.26 Å) bonds per nm², besides 7.7 H–Cl (2.65 Å) contacts, for the two new faces together."], "on_the_method": {"known_error": "None applies, since it gives no value."}}, "run_times": {"this_property": ["The learned potential PET-OMat, first guess at the structure, which DFT may not use (8 atoms): 17 s on 4 vCPUs (AMD EPYC).", "The learned potential PET-OMat, screening and relaxations of candidate slabs, 5 runs (at most 128 atoms): from 45 s (1 face) to 10 min (13 faces) on 16 vCPUs (AMD EPYC), summing to 19 min.", "r²SCAN+rVV10 relaxation in a fixed cell, 2 runs (10 k-points, cell with vacuum): 23 s (32 atoms, 6 steps) and 33 s (48 atoms, 5 steps) on 16 vCPUs (AMD EPYC).", "r²SCAN+rVV10 single point, 11 runs: from 7 s (8 atoms, 108 k-points) to 2.2 min (8 atoms, 1,875 k-points) on 4 vCPUs (AMD EPYC), summing to 7.0 min.", "r²SCAN+rVV10 single point, 9 runs: from 18 s (24 atoms, 225 k-points, cell with vacuum) to 4.4 min (88 atoms, 45 k-points, cell with vacuum) on 16 vCPUs (AMD EPYC), summing to 11 min.", "r²SCAN+rVV10 single point with band energies (48 atoms, 12 k-points, bands at 21 k-points, cell with vacuum): 44 s on 16 vCPUs (AMD EPYC).", "r²SCAN+rVV10 single point with band energies, 2 runs (8 atoms, bands at 1 k-point): 6 s (72 k-points) and 7 s (50 k-points) on 4 vCPUs (AMD EPYC).", "HSE06 single point with band energies (8 atoms, 50 k-points, bands at 2 k-points): 13 s on 16 vCPUs (AMD EPYC).", "HSE06 single point (32 atoms, 8 k-points, cell with vacuum): 75 s on 16 vCPUs (AMD EPYC).", "Together these used 9.4 vCPU-hours.", "These runs were for 5 cuts of its faces together."]}}